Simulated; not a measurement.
{"formula": "In2GaF5", "space_group": "C2/c", "property": "relaxed structure and formation energy", "method": {"name": "r²SCAN+rVV10", "program": "dft", "known_error": "On layered crystals in our tests, it missed measured formation enthalpies by 0.08 eV per atom and volumes by 1.9% on average; but in 131 F-rich crystals, r²SCAN+rVV10, mostly without a U, made every volume smaller than the measured one, by 6% on average. Its competing phases and elements may have used any of our builds. Put on one zero, their energies agreed within 0.13 meV per atom in nine of ten, but about one magnetic run in fifty ended in another state."}, "notes": ["The hull is built from a list of measured and predicted phases of these elements, in the same method. Most of those were relaxed by a learned potential and then loosely by DFT, which in a few left the potential's cell as it was.", "A label such as F1 counts that element's sites, in the structure's order.", "The formation energy is relative to fcc In, α-Ga and F₂ molecules.", "Our list of phases has no other structure of this formula, so none was compared.", "The gap of a halide in r²SCAN+rVV10 is typically 25 to 35% too narrow, by our tests."], "caution": "Some of these results are doubtful; see the notes after them.", "values": {"formation_energy_eV_per_atom": -2.385, "energy_above_hull_meV_per_atom": 35, "cohesive_energy_eV_per_atom": 3.98, "band_gap_eV": 2.41, "gap_is_direct": false, "least_direct_gap_eV": 2.67, "density_g_per_cm3": 4.93, "volume_Å3_per_atom": 16.62, "magnetic_order": "none", "dimensions_of_bonding": 2, "is_polar": false, "nearest_neighbours_Å": {"Ga–F": 1.85, "In–F": 2.31}, "neighbours": {"In": "4 F at 2.31 to 2.83 Å [InF₄, all to one side, with angles of 58 to 109°; 1 more F at 2.99 Å]", "Ga": "6 F (2 at 1.85, 2 at 1.88 and 2 at 1.96 Å) [GaF₆ octahedron]", "F1": "2 Ga at 1.96 Å (134° apart) and 2 In at 2.83 Å", "F2": "1 Ga at 1.88 Å and 2 In at 2.41 and 2.61 Å", "F3": "1 Ga at 1.85 Å and 1 In at 2.31 Å (Ga–F–In 135°)"}, "shortest_distances_of_other_pairs_Å": {"In–Ga": 3.61, "Ga–Ga": 3.61, "In–In": 3.63}, "lowest_mixture_of_other_formulas": [{"formula": "InGaF6", "space_group": "R-3", "share_of_atoms": 0.667, "formation_energy_eV_per_atom": -2.895, "structure_is_from": "Alexandria"}, {"formula": "GaF3", "space_group": "R-3c", "share_of_atoms": 0.167, "formation_energy_eV_per_atom": -2.944, "structure_is_from": "the Materials Project"}, {"formula": "In", "share_of_atoms": 0.167}], "energy_above_that_mixture_meV_per_atom": 35}, "structure": {"cell": {"a": 17.785, "b": 4.967, "c": 7.229, "beta": 123.61}, "sites": [["In", "8f", 0.1591, 0.5361, 0.5122], ["Ga", "4a", 0, 0, 0], ["F", "4e", 0, 0.8447, 0.25], ["F", "8f", 0.062, 0.3107, 0.1622], ["F", "8f", 0.111, 0.1574, 0.6039]], "relaxed_in": "r²SCAN+rVV10", "before_relaxation": {"source": "a calculated one from the Alexandria database", "space_group": "C2/c", "cell": {"a": 14.518, "b": 5.859, "c": 7.671, "beta": 121.5}, "sites": [["In", "8f", 0.162, 0.4986, 0.4941], ["Ga", "4a", 0, 0, 0], ["F", "4e", 0, 0.894, 0.25], ["F", "8f", 0.0541, 0.2922, 0.121], ["F", "8f", 0.143, 0.1151, 0.6146]]}}, "notes_on_the_results": {"notes": ["DFT reaches this structure both by itself and after a learned potential has taken the relaxation's first steps. No distortion of lower symmetry was looked for, except any that an order of spins or orbitals brings, so the crystal may be unstable against one.", "The crystal's relaxation moved far from the starting structure.", "Through its 4 F, In shares an edge with 1 Ga, and corners with 3 In (In–F–In 93 to 114°) and 3 Ga. Through its 6 F, Ga shares edges with 2 In, and corners with 6 In and 2 Ga (Ga–F–Ga 134°).", "The strongest bonds, judged by their lengths, form layers, and the shortest contact between those is In–F at 3.50 Å.", "No moments survive from a start with parallel spins.", "The band gap is indirect, from a point near k = (1.1, 0, −0.31) to a point near k = (1, 0.33, 0). The least direct gap lies at a point near k = (1.06, 0.34, −0.09). Here k is in the reciprocal axes of the conventional cell."]}, "run_times": {"relaxation_and_ground_state": ["The learned potential PET-MAD, first guess at the structure, which DFT may not use (16 atoms): 20 s on 4 vCPUs (AMD EPYC).", "r²SCAN+rVV10 single point (16 atoms, 48 k-points, spin-polarised): 9 s on 16 vCPUs (AMD EPYC).", "r²SCAN+rVV10 single point (16 atoms, 36 k-points, spin-polarised): 16 s on 4 vCPUs (AMD EPYC).", "r²SCAN+rVV10 relaxation, 4 runs (16 atoms): from 7 s (36 k-points, 3 steps) to 14 s (24 k-points, 12 steps) on 16 vCPUs (AMD EPYC), summing to 43 s.", "r²SCAN+rVV10 single point with band energies, 3 runs (16 atoms, 50 k-points): from 6 s (bands at 17 k-points) to 11 s (bands at 102 k-points) on 16 vCPUs (AMD EPYC), summing to 24 s.", "Together these used 23 vCPU-minutes."]}}